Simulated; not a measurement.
{"formula": "Cd4Se3S", "space_group": "Pmn2_1", "property": "point defect", "of": {"defect": "Se on S's site"}, "method": {"name": "DD-RSH-CAM supercell at one k-point, with the atoms held where r²SCAN+rVV10 left them after a search in PBEsol, and corrected for its size", "program": "VASP 6.6.1, with our DFT code for the band gap and the permittivities, and pydefect 0.10.1 for the correction", "known_error": "This sort of defect wasn't checked systematically, but donors' levels deeper than 0.1 eV were 0.4 eV from measured ones on average, and anion vacancies' 0.2 eV."}, "notes": ["Charges from +2 to −2 were calculated, in a supercell of 48 atoms whose images lie 10.2 Å apart. There, at one mean-value k-point, away from Γ, VASP relaxed 14 defect structures with PBEsol, and then, with r²SCAN+rVV10, the best at each charge that the defect held. A relaxation stops, often at its first step in the second functional, once it is predicted to gain under 4 meV more in the first or 8 meV in the second, and that gain is counted. One that runs out of steps may have up to 50 meV left. The size correction (after Kumagai and Oba) uses a static permittivity of 9.2 to 9.8 by axis.", "An electron that might trap itself beside it wasn't sought. Only the nearest neighbours are listed, so longer bonds may be left out.", "The remaining notes are on the crystal's structure and ground state.", "The gap in r²SCAN+rVV10 is typically 20 to 30% too narrow, by our tests."], "structure": {"cell": {"a": 8.544, "b": 7.399, "c": 6.966}, "sites": [["Cd", "2a", 0, 0.1551, 0], ["Cd", "2a", 0, 0.83, 0.4846], ["Cd", "4b", 0.2437, 0.6707, 0.0009], ["Se", "2a", 0, 0.1633, 0.6203], ["Se", "4b", 0.2491, 0.3324, 0.1211], ["S", "2a", 0, 0.8316, 0.1202]], "relaxed_in": "r²SCAN+rVV10", "starting_structure": "a calculated one from the Alexandria database"}, "values": {"host_band_gap_eV": 2.25, "stable_charges": [0], "transition_levels": []}, "ground_state": {"method": "r²SCAN+rVV10", "program": "our DFT code", "energy_above_hull_meV_per_atom": 2, "magnetic_order": "none"}, "notes_on_the_results": {"notes": ["VASP then ran DD-RSH-CAM on one of the defect's structures and on the perfect cell, with the atoms held. Those are the states that were stable in r²SCAN or might become so, and the hybrid hasn't tested any other charge. The valence-band top is the perfect cell's highest level, moved by r²SCAN's step from its k-point to the true top, and the gap of 2.2 eV is DD-RSH-CAM's by our DFT code. DD-RSH-CAM's share of exact exchange falls from 100% at short range to 16% at long range, which is the inverse of the crystal's electronic permittivity, and is half way between at 0.4 Å.", "The defect is neutral at every Fermi level, with no level found in the gap. No positive state was found to be stable in the gap. No negative state was found to be stable in the gap.", "Counting from the valence-band top, the study from r²SCAN+rVV10's energies, in HSE06's gap of 1.7 eV, has no level in the gap.", "At a charge of 0, it has 4 Cd at 2.63 Å, where S had 4 Cd at 2.54 Å."]}, "run_times": {"this_property": ["Our DFT code, r²SCAN DFPT permittivity and Born charges with their ground state (16 atoms, 54 k-points, 250-point k-mesh for the density and further k-points of its own for the field's response): 12 s on one H100 GPU.", "Our DFT code, RPA@r²SCAN dielectric matrix at one q-point with its ground state (16 atoms, 2 k-points, 1,837 empty bands, 150 eV screening cutoff): 85 s on 16 vCPUs (AMD EPYC).", "Our DFT code, DD-RSH-CAM single point (16 atoms, 36 k-points): 5.3 min on 16 vCPUs (AMD EPYC).", "Our DFT code, r²SCAN single point, 2 runs (16 atoms): 14 s (24 k-points) and 53 s (96 k-points) on 4 vCPUs (AMD EPYC).", "Our DFT code, r²SCAN single point with band energies (16 atoms, 24 k-points, bands at 54 k-points): 22 s on 16 vCPUs (AMD EPYC).", "Our DFT code, r²SCAN single point with band energies, 2 runs (16 atoms, bands at 4 k-points): 22 s (24 k-points) and 43 s (54 k-points) on 4 vCPUs (AMD EPYC).", "Our DFT code, HSE06 single point (16 atoms, 36 k-points): 3.8 min on 16 vCPUs (AMD EPYC).", "Our DFT code, r²SCAN DFPT Γ-point phonons, permittivity and Born charges with their ground state (16 atoms, 54 k-points, 250-point k-mesh for the density and further k-points of its own for the field's response): 6.5 min on 16 vCPUs (AMD EPYC).", "pydefect, finite-size charge corrections, 13 runs: 2 to 3 s each on 4 vCPUs, summing to 27 s.", "Its runs, timed or not, include those on the perfect crystal, and the semilocal search for the defect's structures."]}}